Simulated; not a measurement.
{"formula": "CeIr2P2", "space_group": "P4/nmm", "property": "magnetic ordering temperature, exchange couplings and magnons", "method": {"name": "r²SCAN linear response, with a classical Monte Carlo", "program": "The DFT code and UppASD 6.0.2"}, "notes": ["The spins are turned slightly, with all the electrons free to relax, and the energy is mapped on E = −Σ J e·e over pairs of unit vectors, so a positive J favours parallel spins.", "The response is on a k-mesh of 450 points, with 212 empty bands and a smearing of 0.1 eV.", "The Curie–Weiss temperature is much rougher than an ordering temperature, and can have the wrong sign where couplings compete.", "The remaining notes are on the crystal's structure and ground state.", "r²SCAN leaves the 4f electron of trivalent Ce at the Fermi level, which can make an insulator a metal. A partly filled 4f shell has several states in r²SCAN, and a calculation can end in one that is up to 0.1 eV per atom above the lowest.", "r²SCAN can give a metal moments that are too large, or that the real one lacks, and can choose the wrong order."], "caution": "Some of these results are doubtful; see the notes after them.", "structure": {"origin_choice": 2, "cell": {"a": 4.164, "c": 9.533}, "sites": [["Ce", "2c", 0.25, 0.25, 0.258], ["Ir", "2a", 0.75, 0.25, 0], ["Ir", "2c", 0.25, 0.25, 0.6126], ["P", "2b", 0.75, 0.25, 0.5], ["P", "2c", 0.25, 0.25, 0.8601]], "relaxed_in": "r²SCAN", "starting_structure": "a calculated one from the Materials Project"}, "values": {"neel_temperature_K": null}, "ground_state": {"method": "r²SCAN", "program": "dft", "energy_above_hull_meV_per_atom": 12, "magnetic_order": "antiferromagnetic"}, "notes_on_the_results": {"notes": ["Because of the f moments of Ce, none of the figures below is given as a value.", "In this calculation it is a metal. Its spins are Ce 0.56 μB, with what they induce around them. Spin–orbit coupling is left out, and the functional describes the f moments of Ce badly, so what follows may be far from the truth.", "The chief couplings in meV, each with the first atom's number of such neighbours and how their spins lie: Ce–Ce −2.91 (4 at 4.16 Å, opposed), −0.83 (4 at 5.47 Å, half opposed), −3.71 (4 at 5.73 Å, half opposed), +1.14 (4 at 5.89 Å, parallel), −0.14 (8 at 8.04 Å, half opposed), −0.17 (4 at 8.22 Å, parallel), −0.12 (4 at 8.22 Å, opposed). They are chosen by strength, number and nearness, and the strongest left out is Ce–Ce +0.29 (2 at 9.53 Å, parallel).", "All of one atom's couplings add up to: Ce +18.8 meV. In such a sum each counts as positive where it favours this order. The model fades them out between 7 and 14 Å, and each sum is of the faded ones, though the chief couplings are given whole. Pairs that the crystal's symmetry relates have different couplings in this order, which no Heisenberg model on a rigid lattice would give. The couplings are therefore averaged for all but the magnons, and then add up to: Ce +17.8 meV. In the model, parallel spins lie 23 meV per spin above this order, with the structure held.", "This order isn't quite stable in the model, but cooling it in UppASD finds nothing that is lower by a thousandth of its energy.", "In a classical Monte Carlo (UppASD) it orders at 42 K, against 69 K in mean field. Moments this small change their size as they turn, which the model leaves out, so the temperatures may be wrong by a factor of two or more. Couplings that oppose this order cancel 38% of those that favour it. The Monte Carlo's figure is sensitive to errors in that share. The Curie–Weiss temperature is −108 K.", "Magnons, by UppASD's linear spin-wave theory without anisotropy: their band is 92 meV wide, and long waves travel at 43 km/s in the fastest direction and 13 in the slowest. The higher magnons would be broadened by the electrons' spin flips."]}, "run_times": {"this_property": ["r²SCAN single point (20 atoms, 75 k-points, spin-polarised, light settings): 22 s on 16 vCPUs (AMD EPYC).", "r²SCAN single point with exchange couplings (20 atoms, 450 k-points, spin-polarised): 59 min on 32 vCPUs (AMD EPYC).", "UppASD, classical Heisenberg Monte Carlo temperature scan with the model's ground state and spin waves (4 spins and 284 couplings per cell, supercells of some thousands of spins): 33 s on 16 vCPUs (AMD EPYC).", "Together these used 32 vCPU-hours."]}}